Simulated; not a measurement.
{"formula": "BiMo2O7(O3)", "space_group": "P2_1/m", "property": "electronic permittivity and Born charges", "method": {"name": "HSE06 perturbation theory, with the ions held, on the structure from r²SCAN+rVV10, in its magnetic order", "program": "dft", "known_error": "In our tests of HSE06 on 15 magnetic insulators, beside four in which it gave no value or didn't finish, the electronic permittivity was typically 6% from the measured one, and no crystal's mean error was much over 10%, except in two compounds of Eu, whose values were 20 and 51% too high, but no tested crystal was made of layers or chains."}, "notes": ["The indices and the reflectance, at normal incidence, hold well below the gap and above the vibrations, and the polarisability is by Clausius and Mossotti's relation. A single permittivity is a mean over directions, and the single index and the reflectance follow from the mean electronic permittivity. The principal indices are listed lowest first, and the birefringence is their spread.", "Tensors have x along a and y in the plane of a and b, and a Born tensor is that of the atom at its site's listed position, with a row for each direction of the field. An element's sites are numbered in the structure's order.", "The values leave out spin–orbit coupling.", "The remaining notes are on the crystal's structure and ground state.", "r²SCAN+rVV10 can choose the wrong magnetic order, or give one to a crystal that really has none."], "caution": "Some of these results are doubtful; see the notes after them.", "values": {"electronic_permittivity": 4.05, "refractive_index": 2.01, "principal_refractive_indices": [1.893, 1.971, 2.162], "birefringence": 0.269, "reflectance_below_the_gap": 0.113, "electronic_polarisability_Å3_per_formula_unit": 22.0, "electronic_permittivity_tensor": [[3.59, 0, 0.06], [0, 4.68, 0], [0.06, 0, 3.87]], "born_charges_e": [{"site": "Bi", "mean": 5.27, "tensor": [[4.69, 0, 0.56], [0, 5.11, 0], [0.12, 0, 6.0]]}, {"site": "Mo", "mean": 5.2, "tensor": [[4.05, 0.22, 0.07], [-0.08, 7.22, -0.84], [0.28, -0.03, 4.34]]}, {"site": "O1", "mean": -2.59, "tensor": [[-0.63, 0, -0.64], [0, -4.45, 0], [-0.29, 0, -2.68]]}, {"site": "O2", "mean": 0.55, "tensor": [[-0.07, 0, 0.01], [0, 1.74, 0], [0.11, 0, 0]]}, {"site": "O3", "mean": -0.87, "tensor": [[-0.8, -0.51, 0.18], [0.46, -1.21, -0.3], [0.15, 0.32, -0.61]]}, {"site": "O4", "mean": -1.86, "tensor": [[-2.52, 0.78, -1.48], [1.03, -1.36, 0.78], [-1.58, 0.66, -1.71]]}, {"site": "O5", "mean": -2.51, "tensor": [[-0.54, 0.29, -0.11], [0.24, -4.72, -0.81], [-0.09, -0.27, -2.28]]}, {"site": "O6", "mean": -1.57, "tensor": [[-2.17, 0.67, 1.38], [0.72, -1.13, -0.3], [1.28, -0.36, -1.41]]}]}, "structure": {"cell": {"a": 5.701, "b": 11.502, "c": 6.155, "beta": 115.14}, "sites": [["Bi", "2e", 0.2461, 0.25, 0.1433], ["Mo", "4f", 0.4087, 0.596, 0.2952], ["O", "2e", 0.5148, 0.25, 0.5536], ["O", "2e", 0.9468, 0.25, 0.4288], ["O", "4f", 0.0144, 0.154, 0.3453], ["O", "4f", 0.079, 0.6168, 0.1369], ["O", "4f", 0.4479, 0.0662, 0.3382], ["O", "4f", 0.4498, 0.1243, 0.8942]], "relaxed_in": "r²SCAN+rVV10", "starting_structure": "a calculated one from the Alexandria database"}, "ground_state": {"method": "r²SCAN+rVV10", "program": "dft", "energy_above_hull_meV_per_atom": 133, "magnetic_order": "ferromagnetic", "kind_of_order_is_decided_in_this_method": false}, "notes_on_the_results": {"notes": ["Light that passes straight through the layers has indices of 1.964 and 2.162, which differ by 0.198.", "The structure's stability wasn't tested in HSE06. In r²SCAN+rVV10 a vibration at Γ is imaginary, at 44i cm⁻¹.", "The remaining notes are on the crystal's structure and ground state.", "The magnetic order is undecided, since the lowest states are too close to rank with confidence.", "Where a spin is spread over several atoms, as here, the gap in r²SCAN+rVV10 was typically about half of HSE06's in our tests."]}, "run_times": {"this_property": ["HSE06 single point (26 atoms, 12 k-points, spin-polarised): 34 s on 16 vCPUs (Intel Xeon).", "HSE06 DFPT permittivity and Born charges with their ground state (26 atoms, 12 k-points, further k-points of its own for the field's response, spin-polarised): 4.8 min on 32 vCPUs (AMD EPYC).", "Together these used 2.7 vCPU-hours."]}}